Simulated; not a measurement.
{"material": "amorphous Al₅₂Ti₃₅Ta₁₃ oxide", "nominal_atomic_percent": {"Al": 18.54, "O": 64.35, "Ta": 4.63, "Ti": 12.48}, "how_its_cells_were_made": "The learned potential PET-MAD-S 1.6 cooled 6 melts of about 100 atoms (starting temperature 3100 to 3600 K) at 68 to 80 K/ps, with its pressure corrected to DFT's, to 45% of their starting temperature, and then to 300 K in a few ps. VASP, in r²SCAN+rVV10 without spin, then relaxed each glass's atoms and volume at 0 K. Springs kept the hot anions from pairing. So fast a quench leaves more disorder than a real glass has, and the composition may really crystallise or unmix.", "cell": "Number 3 of 6. One cell's values scatter about the glass's.", "atoms_in_the_cell": {"Al": 19, "O": 65, "Ta": 5, "Ti": 12}, "structure": {"method": "A learned potential's quench, last relaxed in r²SCAN+rVV10 by our DFT code.", "cubic_cell_side_angstrom": 10.556, "positions_angstrom": {"Al": [[8.36, 5.11, 4.58], [5.34, 3.65, 6.57], [9.49, 6.2, 2.29], [7.01, 5.84, 10.55], [0.44, 9.6, 6.77], [2.7, 3.53, 0.39], [1.97, 1.35, 4.76], [3.07, 8.39, 8.16], [9.85, 2.73, 6.26], [3.53, 2.88, 8.49], [2.98, 8.47, 1.39], [8.29, 8.62, 0.81], [2.16, 3.86, 5.59], [9.45, 1.55, 8.7], [5.89, 9.16, 10.2], [1.65, 5.41, 8.41], [1.94, 5.64, 2.65], [5.5, 9.12, 7.49], [5.82, 8.31, 2.49]], "O": [[6.82, 2.02, 1.21], [2.89, 4.42, 1.82], [5.3, 0.46, 10.08], [3.73, 9.24, 6.69], [1.28, 4.95, 6.76], [9.32, 8.97, 6.94], [2.33, 9.07, 3.04], [0.06, 0.59, 7.76], [3.02, 2.85, 4.31], [1.85, 5.25, 4.38], [8.15, 5.45, 1.38], [6.83, 7.65, 0.38], [9.15, 4.27, 5.84], [8.65, 1.47, 5.9], [7.6, 9.35, 5.18], [0.78, 7.89, 5.98], [5.26, 5.55, 0.4], [4.19, 2.71, 10.42], [7.94, 6.14, 9.05], [0.53, 5.8, 1.63], [8.92, 1.08, 2.56], [5.66, 6.6, 2.97], [9.59, 7.72, 1.5], [5.78, 2.39, 5.37], [3.63, 0.56, 4.64], [4.73, 8.95, 1.22], [4.2, 1.17, 2.14], [9.59, 3.17, 8.0], [9.47, 8.38, 9.77], [5.74, 7.58, 6.67], [8.85, 6.62, 6.87], [4.55, 8.72, 9.02], [3.2, 6.8, 2.2], [6.89, 4.42, 7.16], [3.48, 3.49, 6.82], [2.64, 6.74, 7.76], [1.93, 7.73, 0.12], [10.38, 1.08, 10.13], [7.42, 9.04, 2.5], [2.47, 10.11, 0.23], [2.68, 1.34, 8.78], [7.74, 1.46, 8.95], [3.4, 7.25, 5.08], [0.13, 10.1, 1.63], [6.31, 0.79, 3.63], [9.89, 8.86, 4.08], [0.25, 5.95, 9.28], [5.0, 5.03, 5.43], [9.57, 6.25, 4.0], [5.99, 0.15, 6.87], [2.45, 4.14, 9.31], [1.0, 1.21, 3.26], [5.22, 3.75, 2.79], [7.96, 3.88, 3.4], [7.12, 3.92, 10.27], [0.95, 2.51, 5.69], [9.73, 3.13, 1.28], [5.08, 8.79, 4.1], [1.32, 10.29, 5.31], [1.86, 2.07, 0.83], [6.97, 8.92, 8.59], [5.31, 2.78, 8.23], [7.49, 10.14, 0.36], [1.53, 9.26, 8.24], [7.35, 6.57, 4.86]], "Ta": [[7.07, 0.57, 5.46], [0.12, 1.47, 1.53], [5.4, 6.77, 5.07], [4.73, 2.19, 3.7], [6.32, 2.23, 9.8]], "Ti": [[7.98, 3.54, 1.66], [0.28, 7.14, 0.06], [4.61, 5.4, 1.98], [3.73, 0.89, 0.46], [7.4, 0.38, 2.08], [3.47, 9.29, 4.83], [0.65, 9.79, 3.37], [1.37, 0.26, 9.27], [1.88, 6.56, 5.88], [8.86, 7.92, 5.29], [8.46, 7.91, 8.31], [8.47, 4.89, 7.65]]}}, "density": {"method": "The volume that VASP's r²SCAN+rVV10 gave after the learned potential's quench.", "known_error": "It was 4% from the measured density (root mean square) in 45 oxide glasses and dense films.", "g_per_cm3": 4.28}, "thermal_conductivity": {"method": "Calculated by the harmonic theory of Allen and Feldman, in r²SCAN+rVV10 without spin, by our plane-wave PAW DFT code. That relaxed the cell's atoms again at its volume, to 0.003 eV/Å, and found its force constants by perturbation theory, at 500 eV and Γ. They were interpolated to 4×4×4 wavevectors, with the long-ranged forces of the Born charges. A mode's diffusivity sums its couplings to the others by the heat flux, and we gave that sum's delta function a Gaussian's standard deviation of 1.3 meV, which is four spacings of the lower half of the modes. The modes have Bose–Einstein statistics, and the structure is frozen at every temperature. Anharmonicity, the long free paths of sound waves, any electrons' heat and a film's interfaces are left out.", "known_error": "It usually reads low, and it failed its check on films. For about 55 bulk oxide glasses at room temperature, it gave a median 0.8 of the measured value, and 0.65 to 1.1 for eight in ten. About a quarter of those were measured as diffusivities, which we multiplied by our own heat capacities. For 19 oxide and nitride films the median was 0.8 too, but that range was 0.5 to 1.6, and it predicted the changes between one laboratory's films no better than assuming none. In–Zn and In–Ga–Zn oxides read 0.45 to 0.75, and no oxide of Hf or Zr could be checked. Other temperatures are nearly unchecked, and the cold values can be much lower still, as Si₃N₄'s was at 100 K.", "at_300_k_w_per_m_k": 1.07, "along_x_y_and_z_at_300_k_w_per_m_k": [1.03, 1.14, 1.04], "by_temperature_w_per_m_k": {"100 K": 0.433, "150 K": 0.661, "200 K": 0.837, "250 K": 0.969, "300 K": 1.07, "400 K": 1.2, "500 K": 1.27, "600 K": 1.32}}, "dielectric_response": {"method": "Perturbation theory in r²SCAN+rVV10 by our DFT code, on a shifted 2×2×2 mesh, with the ions' part from the harmonic modes at Γ. One soft mode can dominate that part in a cell.", "known_error": "These weren't themselves checked against measurements. In 356 oxide cells both constants were a median 2% above those of a method in VASP, whose static constant erred by about 25% against measured oxides. That one was 1.6 to 1.8 times too high for five of nine films with much La or Zr, and only 0.4 to 0.6 of the four highest measured constants, those of Nb₂O₅, SrTa₂O₆, LaLuO₃ and a bismuth borate.", "electronic_dielectric_constant": 3.79, "static_dielectric_constant": 13.9, "mean_born_charges_e": {"Al": 3.09, "O": -2.13, "Ta": 5.68, "Ti": 4.31}}, "run_times": ["r²SCAN+rVV10 relaxation, perturbation theory with a field and Allen–Feldman sums in our DFT code (101 atoms): 459 s on 16 vCPUs (AMD EPYC)."]}